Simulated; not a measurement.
{"title": "On GaN(0001), with three F for every four top Ga atoms, Si(CH₃)₄ hands one CH₃ to one Ga atom, and leaves with one of the surface's halogen atoms", "sort": "barrier of a ligand exchange", "process": "A model of a step in thermal atomic layer etching. Materials and reagents are varied systematically, so this pair needn't be a known or workable etch.", "equation": "F* + Si(CH₃)₄ → CH₃* + SiF(CH₃)₃", "notation": "A star marks what is bound to the surface. Each gas is the one written molecule, though some would condense or form dimers, as those of Al and Ga do strongly.", "surface": "GaN(0001), with three F for every four top Ga atoms. The reacting atom is one of the top Ga atoms, chosen for its bonds to F. It starts with 3 N and 3 F as neighbours, of which no F is terminal. Only paths that hand the ligand to that atom were searched.", "series": [{"series": "On fluorides and fluorinated surfaces, Si(CH₃)₄ hands one CH₃ to a metal atom, and leaves with one of the surface's halogen atoms", "what_changes": "the surface", "here": "GaN(0001), with three F for every four top Ga atoms"}, {"series": "On GaN(0001), with three F for every four top Ga atoms, a reagent hands one CH₃ to one Ga atom, and leaves with one of the surface's halogen atoms", "what_changes": "the reagent", "here": "Si(CH₃)₄"}, {"series": "On GaN(0001), with three F for every four top Ga atoms, Si(CH₃)₃L hands one L to one Ga atom, and leaves with one of the surface's halogen atoms", "what_changes": "the ligand L", "here": "CH₃"}, {"series": "On GaN(0001), with three F for every four top Ga atoms, SiL₄ hands one L to one Ga atom, and leaves with one of the surface's halogen atoms", "what_changes": "the ligand L", "here": "CH₃"}], "method": {"slab": "The slab was cut from the bulk crystal, with 4 bilayers, and H on three in four of the back's N atoms, which fills its bands. The lowest 2 bilayers and those H are held. A search with a learned potential then led to a lower form of its top, which DFT confirmed and relaxed. For this record DFT relaxed all but the 76 held atoms of the slab's 152 (Ga₆₄N₆₄H₁₂F₁₂), in a periodic cell of 12.71 by 12.71 Å at 120° (1.40 nm²) that is 27.5 Å high.", "dft": "Plane-wave PAW DFT, with a cutoff of 570 eV (around which the plane waves fade out), the Γ point alone, Gaussian smearing of 0.02 eV and a dipole correction. Each gas is one molecule in a box, at the same cutoff. Structures were converged on r²SCAN+rVV10's own forces, to 0.03 eV/Å unless a doubt says otherwise, by our optimiser, in which a learned potential only chooses the next point. Each energy is then a single point with a search for lower electronic states, magnetic ones included. The values in HSE06-D3(BJ), rev-vdW-DF2, RPBE and ωB97M-V are such single points on r²SCAN+rVV10's structures, and not those methods' own minima or saddles. RPBE has no dispersion term, so can put a state that dispersion binds, as it does a large adsorbed molecule, far too high.", "search": "Paths were searched with the potential PET-MAD (PET-MAD-S 1.6, learned from r²SCAN without spin), with D3(BJ) added. From 64 choices of reacting atoms it relaxed 208 poses with the bonds half made, tried to climb from 35 of them to saddles, and drove the bonds from 20 other starts, and found 6 paths, repeats included. The choices were of these sorts: Si goes to a bridging F of the same Ga atom; Si goes to a bridging F that isn't bonded to that Ga atom; Si goes to a terminal F that isn't bonded to that Ga atom. 2 of the lowest paths were then tried in DFT. The record gives one that runs downhill from the gas if there is one, and otherwise the lowest, preferring those without side reactions. Each saddle has a negative curvature in DFT, and was followed down on both sides. A lower path, or another reaction altogether, may exist. Any barrier between the gas and the path's start wasn't searched for in DFT. Where a path's products lie above its saddle, it was ranked mostly by their energy in the potential. The potential also searched for deeper bound states, from about 30 starts in which the ligand had already passed.", "zero_point_terms": "They are harmonic, from the vibrations of 18 atoms at and around the reacting bonds, with all the others held. None is given for a value whose free molecule isn't wholly among those atoms.", "warnings": "The optimiser's points go through the program's interface for dynamics, which can warn of a trajectory's energy whenever the search jumps to an unrelated structure. A real change of electronic state at a given structure shows against its single point, and is then listed as a doubt."}, "known_errors": ["This sort missed our check against the temperatures at which chlorosilanes begin to exchange Cl for F on fluoride powders, which tests only an order. Over 14 cases, the path's highest point over the free reagent in r²SCAN+rVV10 put 16 of 22 like pairs (73%) in the measured order, where the mark was 75% and chance gives 50%. No other reagent or sort of surface was tested. Si(CH₃)₄, which doesn't react, lay above SiCl₄ on 5 of the 5 fluorides that have both values, where the mark was 5 of 6. No single step's measured barrier was found.", "A search with twice the effort and another seed led DFT to a highest saddle or a product over 0.1 eV lower in 8 of 28 repeated cases (by up to 1.19 eV), and to another sort of outcome in 3. On bare oxides alone, it found a lower one in 4 of 7. A finer k-mesh changed 14 cases' energies by 0.003 eV on average (0.4% of their mean size), and by at most 0.01.", "Molecules and crystals passed our check of the changes between like cases, against measured or tabulated enthalpies, which include the vibrations that these energies lack. r²SCAN+rVV10's mean errors, with their shares of the enthalpies' mean size, were 0.17 eV (5%) for 19 sublimations of halides, 0.10 eV (9%) for 13 gaseous dimers and adducts, 0.31 eV (33%) for 9 gas reactions that each exchange two to four F for Cl (half of it from InF₃ alone) and 0.33 eV (35%) for 4 reactions that form gaseous acetylacetonates. In the first two groups its values mostly lie above the enthalpies. On r²SCAN+rVV10's structures the four shares were 4, 8, 50 and 52% in HSE06-D3(BJ); 11, 10, 39 and 46% in rev-vdW-DF2; 43, 42, 41 and 53% in RPBE; 4, 5, 35 and 24% in ωB97M-V.", "Energies are electronic ones, extrapolated to no smearing, with no zero-point, thermal or entropy terms and no spin–orbit coupling. They hold for this slab and coverage, and the slab's size wasn't varied for this case."], "doubts": ["The slab is undoped, so the field of the crystal's spontaneous polarisation isn't screened by carriers.", "Some of these results are doubtful; see the notes after them."], "reacting_bonds": {"site_and_mechanism": "Si goes to a bridging F that isn't bonded to that Ga atom", "bonds_to_form": ["C154–Ga127", "Si153–F141"], "bonds_to_break": ["Si153–C154"]}, "outcome": "One saddle was found on the path. This path's largest rise is from the path's end to the products apart. Off this path, a larger rise is the leaving molecule's desorption (with any later settling of the surface), after the exchange, from the most strongly bound state that a separate search found.", "values": [{"quantity": "barrier", "definition": "The energy of the saddle less that of the path's start.", "eV": {"r²SCAN+rVV10": 0.61, "HSE06-D3(BJ)": 0.61, "rev-vdW-DF2": 0.5, "RPBE": 0.47, "ωB97M-V": 0.45}, "agreement": "The slab's 4 methods with dispersion span 0.16 eV, or 26% of r²SCAN+rVV10's value.", "zero_point_term_to_add_eV": {"r²SCAN+rVV10": -0.01}}, {"quantity": "saddle's energy from the gas", "definition": "The energy of the saddle less that of the reactants apart. It's negative where the saddle lies below the gas's level.", "eV": {"r²SCAN+rVV10": -0.52, "HSE06-D3(BJ)": -0.83, "rev-vdW-DF2": -0.27, "RPBE": 0.85, "ωB97M-V": -0.52}, "agreement": "The slab's 4 methods with dispersion agree on the sign, and span 0.56 eV, or 108% of r²SCAN+rVV10's value. RPBE, without dispersion, has the opposite sign to r²SCAN+rVV10."}, {"quantity": "reverse barrier", "definition": "The energy of the saddle less that of the path's end.", "eV": {"r²SCAN+rVV10": 1.16, "HSE06-D3(BJ)": 1.15, "rev-vdW-DF2": 1.06, "RPBE": 1.07, "ωB97M-V": 1.16}, "agreement": "The slab's 4 methods with dispersion span 0.10 eV, or 9% of r²SCAN+rVV10's value.", "zero_point_term_to_add_eV": {"r²SCAN+rVV10": -0.03}}, {"quantity": "largest rise", "definition": "Each method's own largest rise from one state to a later one, between the reactants and the products, among the path's states that it calculated. In r²SCAN+rVV10 it's from the path's end to the products apart.", "eV": {"r²SCAN+rVV10": 0.94, "HSE06-D3(BJ)": 1.18, "rev-vdW-DF2": 0.58, "RPBE": 0.85, "ωB97M-V": 0.92}, "agreement": "The slab's 4 methods with dispersion span 0.60 eV, or 64% of r²SCAN+rVV10's value."}, {"quantity": "adsorption energy", "definition": "The energy of the path's start less that of the reactants apart. It's negative where the gas binds, before it reacts. Only places near the reacting sites were searched.", "eV": {"r²SCAN+rVV10": -1.13, "HSE06-D3(BJ)": -1.44, "rev-vdW-DF2": -0.76, "RPBE": 0.38, "ωB97M-V": -0.97}, "agreement": "The slab's 4 methods with dispersion agree on the sign, and span 0.68 eV, or 60% of r²SCAN+rVV10's value. RPBE, without dispersion, has the opposite sign to r²SCAN+rVV10."}, {"quantity": "reaction energy", "definition": "The energy of the products apart less that of the reactants apart. It's negative where the step releases energy. The surface after was relaxed from this path's end, and may not be in its lowest form.", "eV": {"r²SCAN+rVV10": -0.74, "HSE06-D3(BJ)": -0.79, "rev-vdW-DF2": -0.76, "RPBE": -0.64, "ωB97M-V": -0.77}, "agreement": "The slab's 4 methods with dispersion agree on the sign, and span 0.05 eV, or 7% of r²SCAN+rVV10's value. RPBE, without dispersion, has the same sign as r²SCAN+rVV10."}, {"quantity": "reaction energy before anything leaves", "definition": "The energy of the path's end less that of the reactants apart.", "eV": {"r²SCAN+rVV10": -1.68, "HSE06-D3(BJ)": -1.98, "rev-vdW-DF2": -1.33, "RPBE": -0.22, "ωB97M-V": -1.69}, "agreement": "The slab's 4 methods with dispersion agree on the sign, and span 0.65 eV, or 39% of r²SCAN+rVV10's value. RPBE, without dispersion, has the same sign as r²SCAN+rVV10."}, {"quantity": "desorption energy of what leaves", "definition": "The energy of the products apart less that of the path's end. It includes the surface's relaxation afterwards, and no barrier to it was searched for.", "eV": {"r²SCAN+rVV10": 0.94, "HSE06-D3(BJ)": 1.18, "rev-vdW-DF2": 0.58, "RPBE": -0.43, "ωB97M-V": 0.92}, "agreement": "The slab's 4 methods with dispersion agree on the sign, and span 0.60 eV, or 64% of r²SCAN+rVV10's value. RPBE, without dispersion, has the opposite sign to r²SCAN+rVV10."}, {"quantity": "reaction energy once the surface has settled", "definition": "The same equation's energy, with the surface after in the lowest form that a separate search found for the ligand on that atom. It was relaxed by DFT, at a cutoff of 570 eV throughout, and no path to it was calculated. This record's doubts don't cover that form. In that form, 6 of the surface's own F have gone to new sites, and that state's energy includes this, on which the methods can differ much.", "eV": {"r²SCAN+rVV10": -0.82, "rev-vdW-DF2": -0.85, "RPBE": -0.8, "HSE06-D3(BJ)": -0.94, "ωB97M-V": -0.84}, "agreement": "The slab's 4 methods with dispersion agree on the sign, and span 0.12 eV, or 15% of r²SCAN+rVV10's value. RPBE, without dispersion, has the same sign as r²SCAN+rVV10."}, {"quantity": "energy of the deepest bound state that a separate search found", "definition": "From the reactants apart. The potential proposed it, and DFT relaxed it. The way into it wasn't calculated. In it the exchange is done, and the molecule that is to leave is still adsorbed. It has the bonds Ga113–F141 1.94, Ga127–C158 1.95, F141–Si153 1.74, Si153–C154 1.83, Si153–C162 1.84 and Si153–C166 1.84 Å.", "eV": {"r²SCAN+rVV10": -2.15, "HSE06-D3(BJ)": -2.36, "rev-vdW-DF2": -1.91, "RPBE": -0.99, "ωB97M-V": -2.2}, "agreement": "The slab's 4 methods with dispersion agree on the sign, and span 0.45 eV, or 21% of r²SCAN+rVV10's value. RPBE, without dispersion, has the same sign as r²SCAN+rVV10."}, {"quantity": "rise from that state", "definition": "The energy of the leaving gas and the surface after the step, less that state's. It is the leaving molecule's desorption (with any later settling of the surface), after the exchange, from the most strongly bound state that a separate search found. It matters only if the molecule reaches that state. The other values count from the path's own states.", "eV": {"r²SCAN+rVV10": 1.42, "HSE06-D3(BJ)": 1.57, "rev-vdW-DF2": 1.15, "RPBE": 0.34, "ωB97M-V": 1.44}, "agreement": "The slab's 4 methods with dispersion span 0.42 eV, or 30% of r²SCAN+rVV10's value."}], "notes": ["No rate is given, since the barrier or the vibrations that were calculated don't support one."], "states": {"about": "All of these are r²SCAN+rVV10's, unless a key names another method. An atom's number is its place in the cell, and a bonded neighbour is any atom within about 1.3 times the sum of the covalent radii, which at a saddle can be a mere contact. Energies count from the surface before the step, with any arriving gas far away. An imaginary wavenumber is from DFT's curvature along a direction that the optimiser's model gave, so its size is a lower limit. Stiff vibrations are the harmonic ones above 1300 cm⁻¹, of the atoms around the reacting bonds alone. A slab's gap and edges are those of the whole thin slab at its k-points, surface states and underside included, so they aren't the material's own. Where a molecule has no bound empty level, its LUMO is a state of its box. The dipole is the whole cell's, and is positive where its positive end is on top.", "in_order": [{"state": "the surface before the step", "is": "a minimum", "bonded_neighbours_Å": {"Ga127": "N107 1.98, N111 1.98, N100 1.99, F144 2.08, F147 2.12, F151 2.23", "F141": "Ga113 1.97, Ga117 2.13"}, "bader_charges_e": {"Ga127": 1.9, "F141": -0.76}, "gap_eV": {"r²SCAN+rVV10": 2.46, "HSE06-D3(BJ)": 3.31}, "band_edges_from_the_vacuum_eV": {"r²SCAN+rVV10": {"highest_filled": -8.17, "lowest_empty": -5.71}, "HSE06-D3(BJ)": {"highest_filled": -8.77, "lowest_empty": -5.46}}, "dipole_e_Å": -3.0}, {"state": "the arriving gas", "is": "a molecule of SiC₄H₁₂", "lengths_Å": {"Si153–C154": 1.87}, "stiff_vibrations_per_cm": [1454, 1456, 3019, 3096, 3097], "bonded_neighbours_Å": {"Si153": "C162 1.87, C166 1.87, C154 1.87, C158 1.87", "C154": "H155 1.09, H157 1.09, H156 1.09, Si153 1.87"}, "bader_charges_e": {"Si153": 2.94, "C154": -0.72}, "homo_lumo_gap_eV": {"r²SCAN+rVV10": 7.08, "HSE06-D3(BJ)": 7.36}}, {"state": "the path's start", "is": "a minimum", "energy_eV": -1.13, "lengths_Å": {"C154–Ga127": 2.32, "Si153–F141": 3.14, "Si153–C154": 1.95}, "stiff_vibrations_per_cm": [1341, 1426, 2892, 3040, 3158], "bonded_neighbours_Å": {"Ga127": "N111 1.92, N100 1.93, N107 1.94, C154 2.32", "F141": "Ga117 1.77", "Si153": "C162 1.85, C158 1.85, C166 1.94, C154 1.95", "C154": "H155 1.09, H157 1.10, H156 1.10, Si153 1.95, Ga127 2.32"}, "bader_charges_e": {"Ga127": 1.65, "F141": -0.75, "Si153": 2.9, "C154": -0.86, "sum over the atoms from the gas": 0.43}, "gap_eV": {"r²SCAN+rVV10": 2.57, "HSE06-D3(BJ)": 3.39}, "dipole_e_Å": -2.84, "other_bonds_since_the_reactants": "Ga113–F150, Ga116–F147, Ga123–C166 and Ga126–F148 formed, and Ga113–F141, Ga116–F146, Ga117–F148, Ga122–F150, Ga123–F147, Ga126–F150, Ga127–F144, Ga127–F147 and 1 more parted"}, {"state": "the saddle", "is": "a saddle", "energy_eV": -0.52, "lengths_Å": {"C154–Ga127": 1.97, "Si153–F141": 2.33, "Si153–C154": 2.68}, "angles_deg": {"Si153–C154–Ga127": 124, "C154–Si153–F141": 68}, "imaginary_wavenumber_per_cm": 120, "stiff_vibrations_per_cm": [1406, 1457, 2999, 3104, 3135], "bonded_neighbours_Å": {"Ga127": "C154 1.97, N111 1.97, N100 1.97, N107 2.00", "F141": "Ga117 1.82", "Si153": "C158 1.83, C162 1.85, C166 1.86", "C154": "H155 1.09, H157 1.09, H156 1.10, Ga127 1.97"}, "bader_charges_e": {"Ga127": 1.57, "F141": -0.78, "Si153": 2.84, "C154": -0.47}, "gap_eV": {"r²SCAN+rVV10": 2.56, "HSE06-D3(BJ)": 3.38}, "dipole_e_Å": -2.46, "other_bonds_since_the_reactants": "Ga113–F150, Ga116–F147 and Ga126–F148 formed, and Ga113–F141, Ga116–F146, Ga117–F148, Ga122–F150, Ga123–F147, Ga126–F150, Ga127–F144, Ga127–F147 and 1 more parted"}, {"state": "the path's end", "is": "a minimum", "energy_eV": -1.68, "lengths_Å": {"C154–Ga127": 1.94, "Si153–F141": 1.72, "Si153–C154": 3.72}, "stiff_vibrations_per_cm": [1435, 1452, 3010, 3112, 3186], "bonded_neighbours_Å": {"Ga127": "C154 1.94, N100 1.98, N111 1.99, N107 2.02", "F141": "Si153 1.72, Ga117 2.00", "Si153": "F141 1.72, C158 1.84, C162 1.85, C166 1.88", "C154": "H157 1.09, H156 1.09, H155 1.10, Ga127 1.94"}, "bader_charges_e": {"Ga127": 1.53, "F141": -0.86, "Si153": 3.01, "C154": -0.44}, "gap_eV": {"r²SCAN+rVV10": 2.54, "HSE06-D3(BJ)": 3.3}, "dipole_e_Å": -2.72, "other_bonds_since_the_reactants": "Ga113–F150, Ga116–F147 and Ga126–F148 formed, and Ga113–F141, Ga116–F146, Ga117–F148, Ga122–F150, Ga123–F147, Ga126–F150, Ga127–F144, Ga127–F147 and 1 more parted"}, {"state": "the surface after the step", "is": "a minimum", "lengths_Å": {"C154–Ga127": 1.95}, "stiff_vibrations_per_cm": [1428, 1446, 3013, 3092, 3114], "bonded_neighbours_Å": {"Ga127": "C154 1.95, N107 1.98, N100 1.99, N111 1.99", "C154": "H155 1.09, H156 1.09, H157 1.09, Ga127 1.95"}, "bader_charges_e": {"Ga127": 1.54, "C154": -0.44}, "gap_eV": {"r²SCAN+rVV10": 2.47, "HSE06-D3(BJ)": 3.31}, "band_edges_from_the_vacuum_eV": {"r²SCAN+rVV10": {"highest_filled": -7.93, "lowest_empty": -5.46}, "HSE06-D3(BJ)": {"highest_filled": -8.54, "lowest_empty": -5.22}}, "dipole_e_Å": -2.81, "other_bonds_since_the_reactants": "Ga113–F143, Ga113–F146, Ga113–F150, Ga116–F147, Ga117–F150, Ga119–F152, Ga123–F142 and Ga126–F148 formed, and Ga116–F146, Ga117–F148, Ga122–F150, Ga123–F147, Ga126–F150, Ga127–F144, Ga127–F147 and Ga127–F151 parted"}, {"state": "the leaving gas", "is": "a molecule of SiC₃H₉F", "lengths_Å": {"Si153–F141": 1.61}, "bonded_neighbours_Å": {"F141": "Si153 1.61", "Si153": "F141 1.61, C162 1.86, C158 1.86, C166 1.86"}, "bader_charges_e": {"F141": -0.88, "Si153": 3.06}, "homo_lumo_gap_eV": {"r²SCAN+rVV10": 7.31, "HSE06-D3(BJ)": 7.63}}]}, "structures": {"about": "Positions in Å of the reacting groups and the atoms that hold them, with the vacuum along +z. The minima and saddles are r²SCAN+rVV10's. The slab is periodic in its plane, so two bonded atoms may be printed a cell apart.", "the path's start": "N100 4.77 10.11 14.72; N107 3.20 7.36 14.76; N111 1.59 10.07 14.76; Ga117 1.58 6.39 15.36; Ga123 4.79 6.43 15.36; Ga127 3.19 9.19 15.37; F141 1.89 6.43 17.11; Si153 4.05 7.75 18.96; C154 3.28 9.01 17.68; H155 2.80 9.89 18.10; H156 4.24 9.28 17.22; H157 2.54 8.31 17.26; C158 2.74 6.95 19.99; H159 2.33 7.69 20.69; H160 1.93 6.55 19.39; H161 3.19 6.14 20.58; C162 5.38 8.54 19.96; H163 6.15 9.01 19.35; H164 4.94 9.29 20.62; H165 5.85 7.78 20.59; C166 4.78 6.52 17.65; H167 3.80 6.25 17.23; H168 5.48 7.26 17.21; H169 5.32 5.65 18.00", "the saddle": "N100 4.75 10.11 14.74; N107 3.20 7.37 14.73; N111 1.57 10.07 14.73; Ga117 1.62 6.42 15.38; Ga123 4.78 6.44 15.19; Ga127 3.17 9.22 15.49; F141 2.09 6.56 17.12; Si153 3.50 6.97 18.93; C154 3.06 9.17 17.46; H155 3.21 10.13 17.95; H156 3.98 8.60 17.68; H157 2.11 8.73 17.75; C158 2.14 5.97 19.67; H159 1.20 6.52 19.60; H160 2.03 5.03 19.13; H161 2.36 5.80 20.72; C162 4.22 8.16 20.15; H163 5.04 8.74 19.72; H164 3.47 8.84 20.55; H165 4.61 7.56 20.98; C166 4.79 6.21 17.84; H167 4.32 5.43 17.24; H168 5.36 7.02 17.34; H169 5.57 5.70 18.41", "the path's end": "N100 4.77 10.13 14.73; N107 3.18 7.38 14.82; N111 1.56 10.06 14.70; Ga117 1.59 6.41 15.35; Ga123 4.79 6.45 15.26; Ga127 3.18 9.27 15.53; F141 1.91 6.46 17.32; Si153 2.86 6.25 18.73; C154 3.02 9.72 17.42; H155 2.91 10.81 17.49; H156 3.92 9.49 17.97; H157 2.13 9.27 17.85; C158 2.29 4.73 19.59; H159 1.30 4.92 20.00; H160 2.26 3.82 18.99; H161 2.95 4.56 20.45; C162 2.49 7.67 19.86; H163 3.21 8.49 19.81; H164 1.50 8.08 19.65; H165 2.47 7.28 20.88; C166 4.55 6.31 17.90; H167 4.62 5.42 17.27; H168 4.66 7.30 17.42; H169 5.42 6.24 18.55", "the deeper bound state": "N100 4.73 10.10 14.77; N107 3.19 7.35 14.74; N111 1.56 10.05 14.79; Ga113 3.18 3.64 15.28; Ga127 3.18 9.16 15.58; F141 3.22 3.71 17.23; Si153 2.97 3.44 18.93; C154 2.05 4.91 19.52; H155 1.94 4.84 20.61; H156 2.59 5.83 19.29; H157 1.06 4.97 19.07; C158 3.13 9.18 17.52; H159 3.16 10.21 17.89; H160 3.99 8.64 17.92; H161 2.24 8.67 17.88; C162 2.05 1.84 18.97; H163 1.90 1.55 20.01; H164 1.07 1.92 18.50; H165 2.62 1.03 18.50; C166 4.68 3.33 19.59; H167 5.26 4.22 19.34; H168 4.64 3.24 20.68; H169 5.23 2.46 19.20"}, "notes_on_the_results": {"doubts": ["By the surface after the step, Ga113–F143, Ga113–F146, Ga119–F152 and Ga126–F148 formed too. The equation doesn't show that, and the energies include it.", "At the path's start F147 has already moved 2.1 Å, and bonded to a new metal atom. That move's saddle wasn't sought, and may be the higher one."]}, "run_times": ["search for a molecule's low forms with the learned potential OrbMol-v2, 2 runs (14 to 17 atoms): 22 to 34 s each on 8 vCPUs (AMD EPYC).", "search for the step's paths with the learned potential PET-MAD and D3(BJ) (169 atoms): 5,957 s on 16 vCPUs (Intel Xeon).", "r²SCAN+rVV10 relaxation, with the learned potential PET-MAD choosing the steps, 15 runs (152 to 169 atoms): 59 to 630 s each on 16 vCPUs (AMD EPYC, AMD EPYC 9755, Intel Xeon).", "r²SCAN+rVV10 single point, with a search for lower electronic states, 18 runs (152 to 169 atoms): 85 to 284 s each on 16 vCPUs (AMD EPYC, AMD EPYC 9755, Intel Xeon, Intel Xeon 6975P-C).", "r²SCAN+rVV10 relaxation of a molecule in the DFT code, with the learned potential PET-MAD choosing the steps, 3 runs (14 to 17 atoms): 24 to 59 s each on 8 vCPUs (AMD EPYC, Intel Xeon).", "r²SCAN+rVV10 single point of a molecule in the DFT code, with a search for lower electronic states, 5 runs (14 to 17 atoms): 28 to 66 s each on 8 vCPUs (AMD EPYC, AMD EPYC 9755).", "r²SCAN+rVV10 search for saddles and their ends in the DFT code, with the learned potential PET-MAD choosing the steps (169 atoms): 1,954 s on 16 vCPUs (Intel Xeon).", "rev-vdW-DF2 single point of a molecule in the DFT code, with a search for lower electronic states, 4 runs (14 to 17 atoms): 20 to 41 s each on 8 vCPUs (AMD EPYC, AMD EPYC 9755).", "RPBE single point of a molecule in the DFT code, with a search for lower electronic states, 4 runs (14 to 17 atoms): 11 to 24 s each on 8 vCPUs (AMD EPYC).", "HSE06-D3(BJ) single point of a molecule in the DFT code, with a search for lower electronic states, 3 runs (14 to 17 atoms): 30 to 59 s each on 8 vCPUs (AMD EPYC).", "ωB97M-V single point of a molecule in the DFT code, with a search for lower electronic states, 2 runs (14 to 17 atoms): 81 to 156 s each on 8 vCPUs (AMD EPYC, AMD EPYC 9755).", "rev-vdW-DF2 single point, with a search for lower electronic states, 4 runs (152 to 169 atoms): 102 to 170 s each on 16 vCPUs (AMD EPYC 9755, Intel Xeon, Intel Xeon 6975P-C).", "RPBE single point, with a search for lower electronic states, 4 runs (152 to 169 atoms): 48 to 164 s each on 16 vCPUs (AMD EPYC, AMD EPYC 9755, Intel Xeon).", "HSE06-D3(BJ) single point, with a search for lower electronic states, 3 runs (152 to 169 atoms): 17 to 29 s each on one H100.", "ωB97M-V single point, with a search for lower electronic states, 3 runs (152 to 169 atoms): 40 to 53 s each on one H100.", "rev-vdW-DF2 single points on 4 structures in the DFT code, with a search for lower electronic states (169 atoms): 271 s on 16 vCPUs (AMD EPYC).", "RPBE single points on 4 structures in the DFT code, with a search for lower electronic states (169 atoms): 218 s on 16 vCPUs (AMD EPYC).", "HSE06-D3(BJ) single points on 4 structures in the DFT code, with a search for lower electronic states (169 atoms): 73 s on one H100.", "ωB97M-V single points on 4 structures in the DFT code, with a search for lower electronic states (169 atoms): 156 s on one H100.", "r²SCAN+rVV10 force constants by finite differences in the DFT code, 5 runs (152 to 169 atoms): 630 to 2,577 s each on 16 vCPUs (AMD EPYC, Intel Xeon).", "r²SCAN+rVV10 force constants by finite differences in the DFT code, 2 runs (14 to 17 atoms): 210 to 214 s each on 8 vCPUs (AMD EPYC).", "search for bound states with the learned potential PET-MAD and D3(BJ) (169 atoms): 393 s on 16 vCPUs (Intel Xeon).", "search for low forms with the learned potential PET-MAD and D3(BJ), 2 runs (152 to 155 atoms): 3,274 to 3,338 s each on 16 vCPUs (AMD EPYC, Intel Xeon).", "HSE06-D3(BJ) single point, with a search for lower electronic states (152 atoms): 371 s on 16 vCPUs (AMD EPYC).", "ωB97M-V single point, with a search for lower electronic states (152 atoms): 1,435 s on 16 vCPUs (Intel Xeon).", "r²SCAN+rVV10 relaxation of a molecule in the DFT code, with the learned potential OrbMol-v2 choosing the steps, 2 runs (14 to 17 atoms): 19 to 21 s each on 16 vCPUs (AMD EPYC).", "HSE06-D3(BJ) single point of a molecule in the DFT code, with a search for lower electronic states (17 atoms): 10 s on one H200.", "ωB97M-V single point of a molecule in the DFT code, with a search for lower electronic states, 2 runs (14 to 17 atoms): 18 s each on one H200.", "a run of the DFT code that needed more memory (14 atoms): 55 s on 8 vCPUs (AMD EPYC)."]}